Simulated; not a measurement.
{"formula": "Cs2LiWF6", "space_group": "Pmmn", "property": "magnetic ground state among collinear orders", "method": {"name": "r²SCAN+U (U = 3 eV on W)", "program": "dft", "known_error": "On oxides and halides with a U in our tests, it told rightly whether a magnet has a net moment or is an antiferromagnet in 158 of 184, missed measured ordered moments by 0.3 μB on average, and gave an order to 10 of 11 that really have none. Its competing phases and elements may have used any of our builds. Put on one zero, their energies agreed within 0.13 meV per atom in nine of ten, but about one magnetic run in fifty ended in another state."}, "notes": ["The moments are spins alone, and a site's is that within a sphere whose radius is about 0.4 of its atom's shortest bond. That holds only a third to three quarters of a 4d or 5d ion's spin.", "A label such as F1 counts that element's sites, in the structure's order.", "The values with spin–orbit coupling rest on a further run, with no atom moved and the spins started along c. All the others leave it out.", "The gap in r²SCAN+U may be too narrow, but a U on Mo or W can also open a gap in a crystal that is really a metal.", "The magnetic orders were compared without spin–orbit coupling, which is strong on W, and can change which is lowest."], "caution": "Some of these results are doubtful; see the notes after them.", "values": {"magnetic_order": "ferromagnetic", "kind_of_order_is_decided_in_this_method": false, "net_moment_μB_per_formula_unit": 3.0, "magnetisation_T": 0.2, "site_moments_μB": {"W": 1.48, "F1": 0.03, "F2": 0.03, "F3": 0.04}, "with_spin_orbit": {"sizes_of_spin_moments_μB": {"W": 1.45}, "net_spin_moment_μB_per_formula_unit": 2.96}, "without_it_on_the_same_k_points": {"sizes_of_spin_moments_μB": {"W": 1.48}, "net_spin_moment_μB_per_formula_unit": 3.0}, "list_of_orders": [{"order": "spins opposed in half of the W–W pairs at 5.92 Å, half at 6.35 Å and all at 6.66 Å", "energy_meV_per_magnetic_atom": -0.1}, {"order": "spins opposed in half of the W–W pairs at 5.92 Å, half at 6.35 Å and none at 6.66 Å", "energy_meV_per_magnetic_atom": -0.1}, {"order": "spins opposed in none of the W–W pairs at 5.92 Å, all at 6.35 Å and all at 6.66 Å", "energy_meV_per_magnetic_atom": -0.1}, {"order": "spins opposed in all of the W–W pairs at 5.92 Å, none at 6.35 Å and all at 6.66 Å", "energy_meV_per_magnetic_atom": 0.0}, {"order": "parallel spins", "energy_meV_per_magnetic_atom": 0}]}, "structure": {"origin_choice": 2, "cell": {"a": 6.391, "b": 8.043, "c": 6.664}, "sites": [["Cs", "4e", 0.25, 0.5081, 0.2242], ["Li", "2a", 0.25, 0.25, 0.6494], ["W", "2b", 0.25, 0.75, 0.7202], ["F", "4e", 0.25, 0.011, 0.7225], ["F", "4f", 0.5055, 0.25, 0.4933], ["F", "4f", 0.5282, 0.25, 0.0562]], "relaxed_in": "r²SCAN+U (U = 3 eV on W)", "starting_structure": "a calculated one from the Alexandria database"}, "ground_state": {"method": "r²SCAN+U", "program": "dft", "energy_above_hull_meV_per_atom": 39}, "notes_on_the_results": {"notes": ["By their coarse meshes of k-points, the list's energies can be several meV off.", "The lowest orders that were compared lie within 1 meV per magnetic atom of each other, so in this method the crystal would order only below about 10 K, if at all, unless other pairs of spins couple more strongly.", "The lowest calculated mixture of competing phases rests on the fitted energy of W, with which that metal's compounds are usually off by 0.1 eV for each of its atoms, and seldom by over 0.3. Alloys and other metal-rich compounds of W are left out in r²SCAN+U, and one of them might lower the mixture.", "The magnetic order is undecided, since the lowest states are too close to rank with confidence. One of them has opposed spins and no net moment, and the values are for another.", "This is the lowest state found from nine collinear starts. The list's distances and energies, per W, are from rougher runs with fewer k-points, on the structure relaxed from parallel spins. The differences below zero are too small for those runs to tell, and the lowest had no final run. The gap depends on the order: in r²SCAN+U and on the same k-points, another state, with opposed spins and no net moment, has a gap that is 0.26 eV wider. The list leaves out further states, from 0.0 up."]}}